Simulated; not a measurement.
{"property": "XPS core-level shifts at a defect", "host": "β-Si₃N₄", "formula": "Si3N4", "space_group": "P6_3/m", "defect": "As on a site of Si", "symbol": "As_Si(-1)", "charge": -1, "series": ["Core-level shifts of As in β-Si₃N₄", "Core-level shifts of the host's atoms around a guest on a site of Si in β-Si₃N₄"], "method": "Every value is calculated by DFT, and not measured, in the plane-wave PAW program VASP 6.6.1. The cell has 168 sites, on a lattice from r²SCAN in our DFT code, with one mean-value k-point, a cutoff of 410 eV and the PAW files As_GW, N and Si_GW. The start is the lowest state of this charge in an earlier search of many sites, shapes and spins, in r²SCAN and HSE06. Its relaxation is in the meta-GGA r²SCAN, as a closed shell. That state's bonds, charges and core levels are used to choose at most three atoms, within 5.5 Å of the defect. On that structure, r²SCAN, the screened hybrid HSE06 and the GGA PBEsol give each one's binding energy as the difference of two total energies (ΔSCF), without and with a whole core hole. Its electron leaves the cell, the valence electrons relax, and the atoms and the other core electrons are held. The hole has no spin, and there is no spin–orbit coupling. Such an energy holds a constant of the PAW file, so only its shift is given, from a reference in the same supercell. Our own code aligns each cell with the perfect one by its far atoms' core levels, and takes out the potential of a charged defect's images, as Kumagai and Oba's point charges (Phys. Rev. B 89, 195205) in the crystal's calculated static permittivity. Bader charges are from critic2, with the smooth valence density summed in the whole density's basins, so they can differ from all-electron ones. The warm-ups start from neutral atoms' density, which in a charged cell draws a harmless warning from VASP's mixer (BRMIX).", "definitions": "A positive shift is to a higher binding energy. It's that between two peaks of one sample, with one Fermi level, in the limit of few defects. A defect that moves the Fermi level also moves all the peaks together, which isn't counted. A charged defect's own potential is counted, with no screening by free carriers or by a nearby defect of the other sign. The initial-state part is from the Kohn–Sham core level in the ground state, and the screening part is the rest, which is negative where the electrons screen the hole better than at the reference. The final state is the one that an SCF with a closed shell reached, and there are no satellites, widths or intensities. Few atoms lie beside a dilute defect, so a shift doesn't show that its peak could be seen. A small v is a vacancy.", "lab_check": "This method missed its lab check, whose mark was a mean miss of 25%. On 36 shifts of a host's atom with one or two known bonds changed, r²SCAN's mean miss was 0.63 eV, or 56% of the measured shifts' mean size (59% in HSE06 and 52% in PBEsol). Of the 34 that were measured at 0.3 eV or more, it gave 33 the right sign and 1 almost no shift, but it gave the smaller shift of Si–H in silicon the wrong sign. All are lines of O, C, Si, Ge or As, so no metal's line was checked, and none was measured at a lone defect in a bulk crystal. They are of the same bond at a surface, at an interface or in a film, where its strain, screening and charge differ. Our shift was too large in 13 of the 14 where our defect was charged (mostly O–H), and too small in 15 of the 22 where it was neutral. On 6 shifts between two forms of a guest, mostly in heavily doped or implanted samples, r²SCAN's mean miss was 2.55 eV (89%), with every sign right. Most of that miss is from two shifts in SiO₂ between forms of opposite charge, which it made about 2.5 times too large.", "known_error": "In our tests in r²SCAN, a cell about twice as large moved 35 shifts at 16 charged defects by a mean 0.02 eV (1.5% of their mean size) and at most 0.08, and 12 shifts at 6 neutral ones by a mean 0.04 eV (6%) and at most 0.15, at a deep defect in silicon. A cutoff of 600 eV with harder PAW files for the light elements moved 20 shifts by a mean 0.01 eV (0.7%). Like atoms' core levels in the perfect cells differ by up to 0.04 eV, and mostly by under 0.01, so a shift of under 0.1 eV means little. Searching 47 defects again, with three times the random moves, found a state that was over 0.1 eV lower at 5 of their 154 stable charges (3%), all in oxides.", "notes": ["This PAW file for As freezes the shallow 3d shell that holds the hole, which can put its shifts off, above all beside O or F. "], "lines": [{"line": "As 3d", "atom": "As1", "which": "the defect's own As", "neighbours_in_r²SCAN": "3 N at 1.86 to 1.90 Å", "Bader_charge_in_r²SCAN_e": 1.42, "against": "the line of As_Si(+1) in the same crystal", "shift_eV": {"r²SCAN": -2.72, "HSE06": -2.69, "PBEsol": -2.57}, "agreement_between_methods": "The three methods agree on the sign. They span 0.15 eV, or 6% of their mean size.", "parts_in_r²SCAN_eV": {"initial_state": -3.0, "screening": 0.28}, "alignment_and_images_included_in_r²SCAN_eV": -0.86, "reference_sites_in_r²SCAN": [{"neighbours": "4 N at 1.78 Å", "Bader_charge_e": 2.31}]}, {"line": "N 1s", "atom": "N2", "which": "the N whose bonds the defect changes most, or one of several such, which is on or near a site of its own, 1.8 Å from the nearest part of the defect", "neighbours_in_r²SCAN": "2 Si at 1.72 Å and 1 As at 1.90 Å", "Bader_charge_in_r²SCAN_e": -2.01, "against": "the line of N on the same kind of site in the perfect crystal", "shift_eV": {"r²SCAN": -0.8, "HSE06": -0.8, "PBEsol": -0.79}, "shift_from_the_mean_line_of_all_its_sites_eV": {"r²SCAN": -0.7, "HSE06": -0.69, "PBEsol": -0.7}, "agreement_between_methods": "The three methods agree on the sign. They span 0.01 eV, or 1% of their mean size.", "parts_in_r²SCAN_eV": {"initial_state": -0.38, "screening": -0.42}, "alignment_and_images_included_in_r²SCAN_eV": -0.41, "reference_sites_in_r²SCAN": [{"is_this_atom's": true, "share": 0.75, "neighbours": "3 Si at 1.73 to 1.74 Å", "Bader_charge_e": -2.31, "shift_from_the_mean_eV": 0.1}, {"share": 0.25, "neighbours": "3 Si at 1.73 Å", "Bader_charge_e": -2.31, "shift_from_the_mean_eV": -0.3}]}, {"line": "N 1s", "atom": "N3", "which": "of the N at and around the defect, the one with the largest initial-state shift, which is on or near a site of its own, 1.8 Å from the nearest part of the defect", "neighbours_in_r²SCAN": "2 Si at 1.62 Å", "Bader_charge_in_r²SCAN_e": -2.21, "against": "the line of N on the same kind of site in the perfect crystal", "shift_eV": {"r²SCAN": -3.08, "HSE06": -3.11, "PBEsol": -2.93}, "shift_from_the_mean_line_of_all_its_sites_eV": {"r²SCAN": -3.38, "HSE06": -3.41, "PBEsol": -3.22}, "agreement_between_methods": "The three methods agree on the sign. They span 0.18 eV, or 6% of their mean size.", "parts_in_r²SCAN_eV": {"initial_state": -2.91, "screening": -0.17}, "alignment_and_images_included_in_r²SCAN_eV": -0.4, "reference_sites_in_r²SCAN": [{"share": 0.75, "neighbours": "3 Si at 1.73 to 1.74 Å", "Bader_charge_e": -2.31, "shift_from_the_mean_eV": 0.1}, {"is_this_atom's": true, "share": 0.25, "neighbours": "3 Si at 1.73 Å", "Bader_charge_e": -2.31, "shift_from_the_mean_eV": -0.3}]}], "structure_in_r²SCAN": {"shape": "One As lies between the sites, with 3 N at 1.86 to 1.90 Å. A 4-fold site of Si is empty, 1.52 Å from the As.", "largest_force_eV_per_Å": 0.02, "nearest_and_most_shifted_atoms": {"columns": "atom, x, y and z (Å from the defect's middle), Bader charge (e), and initial-state shift (eV; As 3d, N 1s and Si 2p) from its own site in the perfect crystal, or for one of the defect's own atoms from its reference", "rows": ["As1 -0.641 -0.410 0.001 +1.42 -3.00", "N2 -0.361 0.766 -1.470 -2.01 -0.38", "N3 2.312 1.121 -0.001 -2.21 -2.91", "N4 -0.361 0.766 1.473 -2.01 -0.38", "N5 0.921 -1.424 0.001 -2.02 -0.39", "N6 -2.658 1.177 0.000 -2.29 -0.19", "Si7 -1.847 1.639 1.489 +3.08 -0.44", "Si8 -1.848 1.638 -1.490 +3.08 -0.44", "Si9 0.624 0.389 -2.835 +3.08 -0.40", "Si10 0.625 0.387 2.837 +3.08 -0.40", "Si11 0.918 -2.331 -1.461 +3.08 -0.49", "Si12 0.917 -2.331 1.464 +3.08 -0.49", "Si13 2.437 2.739 -0.001 +3.07 -1.50", "Si14 3.567 0.092 0.000 +3.07 -1.49", "N15 0.866 3.542 0.000 -2.31 -0.76", "N16 -0.534 -3.300 -1.459 -2.32 -0.29", "N17 3.661 -0.915 -1.452 -2.32 -0.71", "N18 3.237 3.348 1.460 -2.32 -0.72", "N19 3.238 3.348 -1.462 -2.32 -0.72", "N20 5.094 1.008 0.000 -2.32 -0.86"]}, "references": {"As_Si(+1)": "One As lies on a 4-fold site of Si, with 4 N at 1.78 Å."}, "primitive_cell_Å": ["0.0000 0.0000 -2.9061", "3.8027 -6.5865 0.0000", "-7.6055 0.0000 0.0000"], "supercell_matrix": [[0, 2, 1], [0, 1, -1], [-4, -1, 0]], "nearest_image_Å": 13.2}, "run_times": ["r²SCAN relaxation in VASP, with core levels and a triplet's single point, 2 runs (168 atoms): 653 to 700 s each on 16 vCPUs (AMD EPYC, Intel Xeon).", "r²SCAN relaxation of the perfect cell in VASP, with core levels and Bader charges (168 atoms): 447 s on 16 vCPUs (AMD EPYC).", "r²SCAN single point in VASP, and its Bader charges in critic2, 3 runs (168 atoms): 172 to 265 s each on 16 vCPUs (AMD EPYC, Intel Xeon).", "r²SCAN single points without a core hole and with each, in VASP, from a semilocal warm-up, 3 runs (168 atoms): 372 to 740 s each on 16 vCPUs (AMD EPYC).", "HSE06 single point without a core hole, in VASP, from a semilocal warm-up, 3 runs (168 atoms): 684 to 1,094 s each on 16 vCPUs (AMD EPYC, Intel Xeon).", "HSE06 single point with a core hole, in VASP, from a semilocal warm-up, 6 runs (168 atoms): 757 to 889 s each on 16 vCPUs (AMD EPYC, Intel Xeon).", "PBEsol single points without a core hole and with each, in VASP, from a semilocal warm-up, 3 runs (168 atoms): 249 to 700 s each on 16 vCPUs (AMD EPYC, Intel Xeon).", "PBEsol single point without a core hole, in VASP, from a semilocal warm-up (168 atoms): 168 s on 16 vCPUs (AMD EPYC)."]}